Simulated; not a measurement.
{"material": "amorphous SiO₂/largely crystalline HfO₂ with an oxide layer of 75% Al and 25% Ga", "family": "dipole layers between amorphous silica and largely crystalline hafnia", "design": {"dopant": "Ga", "codopant": "Al", "share": 75}, "added_cations_1e14_per_cm2": {"Al": 5.44, "Ga": 1.81}, "method": "Learned potentials made this structure. NEP89 quenched the two films, and PET-MAD relaxed them, and then, with every mass set to 25 u, melted the middle of the stack at 5000 K, held it at 3200 K for 4.5 ps, cooled it to 1400 K in 9 ps and then to 100 K, and relaxed it. r²SCAN at 500 eV (PAW, Γ point, dipole correction) then relaxed it for up to 12 steps, towards 0.12 eV/Å. Atoms tagged 0 stayed where the potentials put them, and those tagged 2 moved as one body. The undoped stacks' and crystalline oxides' values were calculated beforehand in the DFT code, with the same PAW files. A threshold shift is the vacuum step of a blank, which is the same stack with a layer of HfO₂, less this stack's.", "check_against_measurements": "This method missed its check: for six elements, differences between mean shifts were 0.32 V off, where 0.25 was allowed and predicting no change gives 0.44. That supports a large change's direction, and not its size. The other quantities are unchecked. Measured with Al alone, in other stacks: +40 mV for each 10¹⁴/cm² (Suarez-Segovia et al., IEEE Electron Device Letters), and +0.12 V for 0.56 nm of its oxide (Zheng et al., IEEE Transactions on Electron Devices, 2022). No measured shift was compared for Ga.", "limits": "There is no silicon channel, gate metal or fixed charge, and the layer was put at the interface by hand. The potentials have no explicit long-range electrostatics. PET-MAD's energies favour large dipoles more than r²SCAN's do, so it probably exaggerates differences between layers. The slab's free faces can set its gap. The melt's height is fixed by an assumed volume for each oxide, which the added thickness mostly repeats.", "note": "This is one small glass. Its step scatters from glass to glass by 0.6 to 1.2 V, depending on the layer, so only the mean of many is a prediction. A state's shares are as the DFT code divides it among the atoms, and another division would give other shares.", "zero_of_the_shifts": "The blank only adds HfO₂ to HfO₂, which should shift nothing, yet its vacuum step lies 0.26 ± 0.05 V from that of the stack with no layer, for an unknown cause. So the zero of these shifts is unsure by about that much, and those from the blank were mostly more negative than the measured ones.", "threshold_shift_of_all_cells_V": {"mean": 0.193, "standard_error": 0.076, "cells": 128, "mean_from_the_stack_with_no_layer": 0.458}, "r2SCAN": {"vacuum_step_hafnia_less_silica_eV": -1.77, "slab_gap_eV": 4.138, "highest_filled_state_shares": {"O": 0.96, "Si": 0.02, "Hf": 0.01, "Al": 0.02, "Ga": 0.0}, "lowest_empty_state_shares": {"O": 0.5, "Si": 0.01, "Hf": 0.38, "Al": 0.02, "Ga": 0.09}, "threshold_shift_V": 0.679, "largest_force_left_eV_per_angstrom": 0.099, "dopants": {"Al": {"effective_coordination_number": 3.96, "oxygen_bond_angstrom": 1.765, "share_of_its_oxygens_on_Si": 0.25, "share_of_its_oxygens_on_Hf": 0.65}, "Ga": {"effective_coordination_number": 3.88, "oxygen_bond_angstrom": 1.865, "share_of_its_oxygens_on_Si": 0.29, "share_of_its_oxygens_on_Hf": 0.57}}, "Si_O_Si_bridges": 44, "oxygens_on_one_Si": 8, "O_O_bonds": 0}, "structure_from_the_learned_potentials": {"cell_angstrom": [10.5, 10.5, 29.0], "elements": "O O O Si O O Si Si O O O O O O Si O O Si Si O O O Si O O Si Si Si Si O O O Si Si O O O O O O O O O Si O Si O O O O O O Si Si Si O Si O Si O Si O O Si O Si Si O O O O O O O Hf Hf O O O Hf O O O Hf O Hf Hf O O O O Hf O Hf O O Hf O Hf O Hf O O Hf O Hf O O O O O O Hf O O O O Hf Hf Hf O O O O O Hf O Hf O O O Hf Hf Hf O O Hf O Hf O O O O O Al O Ga Al O O Al O O O O O Al Al Ga O O O Al O", "tags": "01010100010011000111100111110000001010000111001100110011100000001111001121211112211112222111111121111222212212222111221122211112121121122122112111111111111111111111", "positions_angstrom": [[1.491, 1.993, 8.991], [2.842, 3.589, 10.755], [9.067, 2.102, 5.485], [5.324, 0.789, 13.322], [9.126, 8.83, 7.643], [1.582, 5.439, 12.053], [10.117, 4.784, 8.367], [3.852, 3.66, 6.654], [1.049, 8.034, 7.71], [4.136, 9.141, 10.471], [8.272, 7.332, 5.643], [5.706, 0.946, 8.212], [7.64, 2.296, 9.694], [0.234, 10.137, 9.15], [5.2, 6.271, 7.269], [8.322, 10.027, 5.448], [3.523, 3.583, 8.214], [0.778, 0.901, 9.966], [2.644, 4.203, 12.246], [10.21, 2.171, 18.16], [8.201, 8.49, 11.758], [2.605, 4.09, 5.742], [10.39, 8.672, 8.645], [1.869, 0.206, 10.989], [8.815, 6.048, 11.669], [8.974, 2.939, 10.417], [7.778, 10.057, 11.723], [8.382, 4.841, 12.677], [1.323, 4.971, 6.116], [8.034, 4.657, 5.839], [4.728, 7.453, 6.263], [4.507, 6.543, 8.716], [7.152, 0.854, 8.963], [3.943, 8.838, 6.559], [2.479, 7.265, 10.333], [4.949, 4.838, 6.564], [9.804, 4.301, 9.873], [9.481, 3.463, 7.663], [6.614, 1.457, 5.766], [8.233, 0.871, 7.744], [0.058, 4.29, 5.377], [7.333, 10.275, 10.143], [3.978, 4.974, 12.831], [3.709, 7.901, 9.427], [1.112, 4.947, 7.745], [1.286, 8.006, 6.097], [10.079, 1.762, 10.573], [3.855, 1.367, 9.878], [4.82, 10.1, 6.132], [6.773, 6.34, 7.53], [8.5, 3.426, 11.871], [9.906, 7.672, 9.816], [9.26, 3.594, 6.046], [5.319, 1.043, 6.622], [2.943, 2.661, 9.433], [2.59, 7.665, 13.099], [3.52, 0.126, 10.888], [9.29, 6.03, 7.728], [9.034, 8.709, 6.018], [0.013, 8.662, 5.369], [8.076, 6.075, 6.646], [2.578, 8.879, 5.708], [1.52, 6.485, 5.62], [8.101, 0.973, 6.121], [5.473, 2.38, 13.446], [1.783, 7.015, 11.805], [9.392, 7.492, 11.348], [0.346, 7.772, 12.106], [3.565, 8.89, 8.138], [4.25, 2.17, 6.226], [4.066, 0.442, 12.36], [9.043, 0.308, 12.367], [6.872, 5.406, 22.925], [8.327, 6.654, 17.965], [4.16, 5.644, 23.024], [1.115, 8.572, 18.38], [0.628, 7.191, 19.71], [0.824, 10.117, 19.668], [2.273, 1.775, 16.231], [4.277, 1.741, 23.064], [8.184, 0.292, 23.067], [7.857, 0.803, 17.963], [5.356, 3.597, 19.699], [9.627, 0.586, 19.162], [6.084, 2.819, 17.255], [6.942, 7.334, 22.238], [1.378, 3.6, 21.455], [5.239, 7.356, 23.458], [10.458, 3.524, 23.044], [10.353, 2.019, 14.521], [6.039, 8.724, 18.026], [8.049, 2.896, 17.817], [2.179, 3.097, 13.304], [3.336, 10.44, 15.996], [8.327, 1.274, 20.627], [0.431, 4.928, 18.134], [9.535, 9.114, 22.86], [0.292, 7.365, 16.684], [4.063, 5.22, 19.26], [2.331, 4.278, 19.779], [4.674, 1.911, 18.732], [8.001, 8.092, 23.631], [8.287, 6.217, 21.093], [9.15, 5.143, 22.618], [5.668, 1.99, 21.631], [1.65, 3.05, 17.835], [2.691, 2.15, 21.982], [4.871, 5.431, 21.21], [8.197, 4.086, 19.409], [2.306, 5.056, 22.461], [2.955, 0.033, 23.224], [8.46, 9.047, 21.149], [6.362, 3.912, 21.476], [4.891, 4.73, 15.13], [3.267, 9.529, 20.895], [3.762, 7.186, 19.412], [10.234, 6.803, 23.104], [4.15, 8.97, 22.694], [3.744, 6.636, 14.799], [4.446, 9.108, 19.25], [4.608, 3.691, 23.539], [5.468, 0.051, 23.184], [7.995, 3.331, 22.523], [5.524, 5.599, 17.75], [4.864, 0.475, 17.268], [9.41, 5.737, 19.288], [2.654, 6.078, 16.283], [9.362, 1.836, 22.401], [0.889, 4.071, 15.861], [0.183, 0.386, 23.011], [2.805, 8.594, 15.372], [6.633, 7.178, 17.035], [6.804, 0.151, 21.558], [6.769, 10.407, 16.46], [5.446, 0.382, 19.793], [2.854, 7.384, 22.92], [1.664, 0.254, 21.491], [2.898, 9.394, 17.904], [1.27, 6.861, 21.713], [5.775, 8.805, 21.291], [0.308, 1.862, 20.859], [0.01, 5.115, 21.067], [0.812, 8.83, 21.827], [2.723, 1.72, 18.962], [9.626, 8.638, 16.184], [9.447, 4.832, 13.88], [1.563, 9.052, 14.037], [5.104, 4.193, 16.73], [7.862, 8.658, 16.093], [3.638, 3.794, 17.642], [5.415, 4.122, 13.54], [10.289, 9.378, 14.685], [6.526, 10.426, 12.662], [2.136, 0.306, 14.241], [8.592, 3.77, 16.252], [6.856, 4.972, 13.144], [9.851, 3.665, 15.063], [0.981, 5.699, 16.611], [9.332, 0.524, 14.12], [7.892, 0.773, 15.185], [5.368, 7.408, 15.47], [10.037, 9.609, 17.629], [1.635, 2.001, 14.523], [5.079, 0.13, 14.84]]}, "structure_after_r2SCAN": {"cell_angstrom": [10.5, 10.5, 29.0], "elements": "O O O Si O O Si Si O O O O O O Si O O Si Si O O O Si O O Si Si Si Si O O O Si Si O O O O O O O O O Si O Si O O O O O O Si Si Si O Si O Si O Si O O Si O Si Si O O O O O O O Hf Hf O O O Hf O O O Hf O Hf Hf O O O O Hf O Hf O O Hf O Hf O Hf O O Hf O Hf O O O O O O Hf O O O O Hf Hf Hf O O O O O Hf O Hf O O O Hf Hf Hf O O Hf O Hf O O O O O Al O Ga Al O O Al O O O O O Al Al Ga O O O Al O", "tags": "01010100010011000111100111110000001010000111001100110011100000001111001121211112211112222111111121111222212212222111221122211112121121122122112111111111111111111111", "positions_angstrom": [[1.491, 1.993, 8.991], [2.885, 3.56, 10.72], [9.067, 2.102, 5.485], [5.366, 0.78, 13.241], [9.126, 8.83, 7.643], [1.586, 5.391, 11.999], [10.117, 4.784, 8.367], [3.852, 3.66, 6.654], [1.049, 8.034, 7.71], [4.117, 9.102, 10.473], [8.272, 7.332, 5.643], [5.706, 0.946, 8.212], [7.641, 2.284, 9.708], [0.226, 10.136, 9.153], [5.2, 6.271, 7.269], [8.322, 10.027, 5.448], [3.523, 3.583, 8.214], [0.782, 0.897, 9.96], [2.676, 4.182, 12.192], [10.219, 2.102, 18.004], [8.179, 8.432, 11.723], [2.605, 4.09, 5.742], [10.39, 8.672, 8.645], [1.874, 0.194, 10.975], [8.818, 6.011, 11.6], [8.986, 2.927, 10.412], [7.795, 10.004, 11.667], [8.402, 4.831, 12.634], [1.323, 4.971, 6.116], [8.034, 4.657, 5.839], [4.728, 7.453, 6.263], [4.507, 6.543, 8.716], [7.152, 0.854, 8.963], [3.943, 8.838, 6.559], [2.439, 7.24, 10.269], [4.949, 4.838, 6.564], [9.806, 4.292, 9.868], [9.481, 3.463, 7.663], [6.614, 1.457, 5.766], [8.233, 0.871, 7.744], [0.058, 4.29, 5.377], [7.349, 10.236, 10.097], [4.01, 4.973, 12.742], [3.696, 7.882, 9.409], [1.112, 4.947, 7.745], [1.286, 8.006, 6.097], [10.098, 1.765, 10.578], [3.849, 1.324, 9.821], [4.82, 10.1, 6.132], [6.773, 6.34, 7.53], [8.518, 3.398, 11.871], [9.907, 7.659, 9.795], [9.26, 3.594, 6.046], [5.319, 1.043, 6.622], [2.952, 2.635, 9.406], [2.609, 7.624, 12.995], [3.52, 0.101, 10.852], [9.29, 6.03, 7.728], [9.034, 8.709, 6.018], [0.013, 8.662, 5.369], [8.076, 6.075, 6.646], [2.578, 8.879, 5.708], [1.52, 6.485, 5.62], [8.101, 0.973, 6.121], [5.545, 2.368, 13.328], [1.769, 6.966, 11.741], [9.384, 7.459, 11.313], [0.338, 7.715, 12.074], [3.565, 8.89, 8.138], [4.25, 2.17, 6.226], [4.094, 0.443, 12.302], [9.084, 0.237, 12.272], [6.894, 5.362, 22.754], [8.378, 6.592, 17.772], [4.182, 5.599, 22.854], [1.122, 8.512, 18.23], [0.617, 7.143, 19.552], [0.83, 10.059, 19.502], [2.304, 1.72, 16.12], [4.298, 1.696, 22.894], [8.206, 0.247, 22.896], [7.863, 0.719, 17.819], [5.364, 3.56, 19.55], [9.633, 0.508, 18.997], [6.09, 2.755, 17.123], [6.963, 7.289, 22.068], [1.4, 3.555, 21.285], [5.26, 7.312, 23.287], [10.48, 3.479, 22.874], [10.379, 1.975, 14.394], [6.053, 8.629, 17.864], [8.067, 2.811, 17.669], [2.243, 3.072, 13.252], [3.358, 10.405, 15.895], [8.347, 1.229, 20.46], [0.452, 4.879, 17.976], [9.556, 9.069, 22.689], [0.331, 7.306, 16.519], [4.064, 5.189, 19.108], [2.336, 4.232, 19.608], [4.686, 1.867, 18.603], [8.022, 8.047, 23.461], [8.309, 6.172, 20.923], [9.172, 5.099, 22.448], [5.689, 1.946, 21.461], [1.658, 3.002, 17.706], [2.712, 2.106, 21.812], [4.892, 5.386, 21.039], [8.216, 4.022, 19.247], [2.328, 5.012, 22.291], [2.977, -0.012, 23.053], [8.481, 9.003, 20.979], [6.384, 3.868, 21.306], [4.928, 4.692, 15.021], [3.289, 9.496, 20.726], [3.734, 7.156, 19.287], [10.255, 6.759, 22.934], [4.171, 8.926, 22.524], [3.79, 6.603, 14.646], [4.461, 9.08, 19.072], [4.629, 3.646, 23.368], [5.49, 0.007, 23.014], [8.017, 3.286, 22.352], [5.532, 5.561, 17.615], [4.879, 0.377, 17.188], [9.428, 5.676, 19.124], [2.681, 6.015, 16.105], [9.383, 1.791, 22.231], [0.919, 3.99, 15.738], [0.204, 0.341, 22.841], [2.884, 8.554, 15.237], [6.672, 7.106, 16.862], [6.826, 0.106, 21.388], [6.786, 10.324, 16.316], [5.468, 0.33, 19.654], [2.875, 7.339, 22.75], [1.685, 0.21, 21.32], [2.892, 9.348, 17.749], [1.292, 6.816, 21.542], [5.796, 8.76, 21.121], [0.332, 1.826, 20.696], [0.026, 5.061, 20.898], [0.834, 8.785, 21.657], [2.739, 1.666, 18.835], [9.641, 8.556, 16.044], [9.48, 4.842, 13.824], [1.599, 9.009, 13.95], [5.119, 4.14, 16.612], [7.884, 8.592, 15.925], [3.648, 3.745, 17.499], [5.45, 4.102, 13.443], [10.328, 9.323, 14.576], [6.55, 10.39, 12.598], [2.142, 0.262, 14.136], [8.609, 3.704, 16.121], [6.877, 4.982, 13.082], [9.875, 3.609, 14.948], [1.016, 5.641, 16.453], [9.376, 0.461, 14.026], [7.924, 0.714, 15.07], [5.426, 7.363, 15.295], [10.031, 9.529, 17.484], [1.659, 1.958, 14.429], [5.115, 0.135, 14.754]]}, "run_times": ["melt and quench of 2 cells with the learned potential PET-MAD, 64 runs (164 atoms): 2,020 to 6,448 s each on 4 vCPUs (AMD EPYC, Intel Xeon).", "r²SCAN relaxation, 128 runs (164 atoms): 102 to 666 s each on 16 vCPUs (AMD EPYC, Intel Xeon).", "HSE06 single point, 4 runs (164 atoms): 408 to 1,128 s each on 16 vCPUs (AMD EPYC, Intel Xeon)."]}